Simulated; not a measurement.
{"subject": "A step of wet etching: the Si–Cl bond of SiCl₂(OH)–Cl, attacked in water by HF₂⁻, with 3 further water molecules", "context": "The molecule can be a dissolved product of etching. The etchant is met in buffered and dilute HF. Clusters and etchants are crossed systematically, so this needn't be a workable etch, and one step's rate isn't a film's etch rate.", "cluster_smiles": "O[Si:1](Cl)(Cl)[Cl:2]", "etchant_smiles": "[F-:3].F", "numbered_atoms": "1 is the centre, 2 leaves it, and 3 or an atom like it attacks. Protons on N, O, S and halogens are free to move, so the names are of the starting forms.", "total_charge": -1, "method": {"search": "A learned potential (OrbMol-v2), with a correction for the solvent that we fitted to DFT, searched at random for the complexes, intermediates and saddles, with protons passing directly or by way of the other molecules. It kept only paths on which the named etchant breaks the named bond, though a water may bind the centre too, and which leave the cluster's other bonds whole. So an attack by another of the molecules, on another bond or on a capping group may be faster. Most of that search ran on a quicker network that we taught to copy the potential, which then refined the lowest. All structures are closed shells, so no path by way of radicals, or of the solid's own electrons and holes, was searched.", "structures_and_vibrations": "B3LYP-D4 in PySCF, in a C-PCM continuum of water with SMD's radii (but at least 2 Å for metals), then converged the lowest candidates, followed each saddle downhill to both its ends by relaxations in short steps, and gave the vibrations, by differences of its forces. Its basis is def2-SVP on H to F, and def2-TZVP on heavier atoms without the main groups' f functions, with diffuse functions on N, chalcogens and halogens. Every structure, vibration and energy here is from DFT or beyond. ", "energies": "Final energies are single points by PySCF, in the def2-TZVPD basis with density fitting, in SMD's continuum of water at 25 °C, with SMD18's radii for Br and I and at least 2 Å for each metal. Elements past Kr have def2's scalar-relativistic core potentials, and there is no other relativity, no spin–orbit coupling and no counterpoise correction. The second continuum is C-PCM, with 1.2 times the van der Waals radii (1.32 Å for H, and at least 2.4 Å for metals) and no surface tensions. The values in a vacuum are on the same structures. There most ions with two or more negative charges don't bind their last electrons, which only the basis holds in. CCSD(T) is a composite estimate of its basis limit in a vacuum, with ωB97M-V's solvation energy added: Hartree–Fock in quadruple zeta, MP2's correlation extrapolated from triple and quadruple zeta (both by PySCF), and Psi4's DLPNO-CCSD(T) less its local MP2 in triple zeta, with its normal cut-offs, but for a tight one on pairs and looser ones on triples. The bases are jun-cc-pV(n+d)Z for H, B to F and Al to Cl, cc-pwCVnZ for the d block, and aug-cc-pwCVnZ less its highest diffuse shell for the heavier p block, with core potentials from Cu on. The d block's outer cores and the heavier p block's d shells are correlated, and other cores are frozen. On 14 small reactions of ours, the local approximation was 0.014 eV (0.6% of their mean size) from canonical CCSD(T) on average, and at most 0.04 eV (3%), and bound every complex a little too weakly.", "charges_and_bond_orders": "Charges, Wiberg's bond orders (both in intrinsic atomic orbitals) and frontier levels are ωB97M-V's in SMD. Atoms are numbered by their lines in that point's own structure, and angles are in degrees.", "free_energies": "A free energy adds to each method's energy the zero-point and thermal terms of a rigid rotor and harmonic oscillator, with Grimme's free-rotor entropy for soft modes, at 1 mol/L. Each state is the lowest arrangement that was found for it, with no symmetry number or entropy of conformers, so values are for one bond. Changes of conformer and of hydrogen bonds, the moves of protons away from an intermediate's centre or within the reactants' and products' complexes, and a metal's uptake of water are all taken to be fast.", "barriers_and_rates": "The barrier is the largest rise in free energy along the path, from the separate reactants, their complex, or any intermediate that is reached before that rise's top. B3LYP-D4, with estimated thermal terms, judges which minima off the path are so reached. But where such a minimum seemed deep enough to raise the barrier, and its way in lay within about 30 kJ/mol of that top, ωB97M-V at 25 °C settles it for all methods. Every method's barrier is along the path that is lowest by ωB97M-V, which needn't be its own lowest. Rates are Eyring's, with no tunnelling or recrossing. The continuum is that of pure water at 25 °C at every temperature, which is a rough stand-in for a hot or concentrated bath, and its own entropy is counted in the energy. Bringing molecules together costs a gas's entropy here, so a barrier from the separate reactants probably grows too fast with temperature, by roughly 15 kJ/mol in 100 K, and these rates give no reliable activation energy."}, "known_errors": "These calculations missed their check against measurements, in every method. On 31 measured rates of molecules in water, ωB97M-V's barriers are 13 kJ/mol (17%) off on average, which is over a hundredfold in rate. It orders 49 of 53 clearly different pairs of molecules' rates rightly, but its differences are about as far off as the measured ones are large. Against 19 etch rates of Si, Ge and their compounds, each taken as one site's barrier, it's 27 kJ/mol (30%) off, and orders only 16 of 21 clear pairs rightly, so it doesn't predict selectivities. Its 22 activation energies are 30 kJ/mol (51%) too low on average. No molecule tested an oxidation, fluoride's attack on Si, or any bond of Si or Ge but Si–O, and nothing tested HfO₂, ZrO₂, a low-k film or any III–V compound but AlN. In our own tests, three new searches in place of the one, with an earlier and less thorough way of following them up, moved 102 barriers by 4 kJ/mol (6%) on average, 13 of them by over 10, and by at most 26. Converging and vibrating the structures again in a triple-zeta basis on every atom moved 21 smaller cases' barriers by 1.2 kJ/mol (1.4%) on average, and by at most 4. The forces leave out the grid's response. Adding it, on a finer grid, moved 34 structures' free energies by 0.3 kJ/mol on average (0.4% of a typical barrier), and by at most 3.", "separate_reactants": {"about": "The zero of every level is the cluster alone at 1 mol/L, and the etchant together with its waters at 1 mol/L, each in the continuum. The etchant's waters are arranged as in a further search, for forms with fewer hydrogen bonds, whose softer vibrations lower the free energy. ", "cluster": {"centre": "Si2", "centre's_charge": 1.42, "centre's_neighbours": [{"atoms": "Si2–Cl5", "group": "Cl, which leaves", "length_ang": 2.039, "bond_order": 0.89, "charge": -0.32, "hydrogen_bonds_accepted": 0}, {"atoms": "Si2–O1", "group": "OH", "length_ang": 1.613, "bond_order": 0.78, "charge": -0.89, "hydrogen_bonds_accepted": 0, "angle_from_the_leaving_atom": 106}, {"atoms": "Si2–Cl3", "group": "Cl", "length_ang": 2.047, "bond_order": 0.88, "charge": -0.33, "hydrogen_bonds_accepted": 0, "angle_from_the_leaving_atom": 109}, {"atoms": "Si2–Cl4", "group": "Cl", "length_ang": 2.047, "bond_order": 0.88, "charge": -0.33, "hydrogen_bonds_accepted": 0, "angle_from_the_leaving_atom": 109}], "highest_filled_eV": -11.583, "lowest_empty_eV": 0.456}, "etchant_with_its_waters": {"molecules": "HF₂⁻ + 3 H₂O", "highest_filled_eV": -11.33, "imaginary_modes_counted_as_real_per_cm": ["52i"]}}, "mechanism": "associative: the centre takes a new group, and the bond breaks afterwards", "lowest_path_found": [{"point": "the reactants' complex", "molecules": "SiOCl₃⁻ + 2 HF + 3 H₂O", "free_energy_at_25_C_kJ_per_mol": {"ωB97M-V": 32.1, "PBE0-D3(BJ)": 20.3, "r²SCAN-D4": 13.1, "LC-ωPBE-D3(BJ)": 34.6, "CCSD(T)": 37.2, "ωB97M-V in C-PCM": 25.3}, "energy_without_thermal_terms_by_ωB97M-V_kJ_per_mol": -40.2, "centre": "Si2", "centre's_charge": 1.38, "centre's_neighbours": [{"atoms": "Si2–Cl5", "group": "Cl, which leaves", "length_ang": 2.081, "bond_order": 0.81, "charge": -0.38, "hydrogen_bonds_accepted": 0}, {"atoms": "Si2–O1", "group": "O", "length_ang": 1.56, "bond_order": 1.02, "charge": -1.05, "hydrogen_bonds_accepted": 2, "angle_from_the_leaving_atom": 113}, {"atoms": "Si2–Cl3", "group": "Cl", "length_ang": 2.08, "bond_order": 0.81, "charge": -0.37, "hydrogen_bonds_accepted": 0, "angle_from_the_leaving_atom": 105}, {"atoms": "Si2–Cl4", "group": "Cl", "length_ang": 2.08, "bond_order": 0.81, "charge": -0.38, "hydrogen_bonds_accepted": 0, "angle_from_the_leaving_atom": 105}]}, {"point": "saddle 1", "what": "Between the two ends of its descents, Si2–F7 forms and H12 moves from F7 to F6.", "unstable_mode_per_cm": "185i", "that_mode_mostly_changes": ["Si2–F7"], "free_energy_at_25_C_kJ_per_mol": {"ωB97M-V": 40.2, "PBE0-D3(BJ)": 43.3, "r²SCAN-D4": 34.0, "LC-ωPBE-D3(BJ)": 50.5, "CCSD(T)": 48.9, "ωB97M-V in C-PCM": 32.0}, "energy_without_thermal_terms_by_ωB97M-V_kJ_per_mol": -34.5, "centre": "Si2", "centre's_charge": 1.41, "centre's_neighbours": [{"atoms": "Si2–Cl5", "group": "Cl, which leaves", "length_ang": 2.072, "bond_order": 0.84, "charge": -0.35, "hydrogen_bonds_accepted": 0}, {"atoms": "Si2–O1", "group": "OH", "length_ang": 1.604, "bond_order": 0.83, "charge": -0.91, "hydrogen_bonds_accepted": 0, "angle_from_the_leaving_atom": 120}, {"atoms": "Si2–Cl3", "group": "Cl", "length_ang": 2.124, "bond_order": 0.76, "charge": -0.42, "hydrogen_bonds_accepted": 0, "angle_from_the_leaving_atom": 99}, {"atoms": "Si2–Cl4", "group": "Cl", "length_ang": 2.072, "bond_order": 0.84, "charge": -0.35, "hydrogen_bonds_accepted": 0, "angle_from_the_leaving_atom": 113}, {"atoms": "Si2–F7", "group": "F", "length_ang": 2.343, "bond_order": 0.16, "charge": -0.61, "hydrogen_bonds_accepted": 2, "angle_from_the_leaving_atom": 80}], "other_changing_bonds": [{"atoms": "F6–H12", "length_ang": 1.032, "bond_order": 0.53}, {"atoms": "F7–H12", "length_ang": 1.298, "bond_order": 0.28}]}, {"point": "intermediate 1", "what": "an adduct", "molecules": "SiHOCl₃F⁻ + HF + 3 H₂O", "free_energy_at_25_C_kJ_per_mol": {"ωB97M-V": -15.2, "PBE0-D3(BJ)": -12.0, "r²SCAN-D4": -21.4, "LC-ωPBE-D3(BJ)": -2.3, "CCSD(T)": -8.6, "ωB97M-V in C-PCM": -27.3}, "energy_without_thermal_terms_by_ωB97M-V_kJ_per_mol": -92.3, "centre": "Si2", "centre's_charge": 1.53, "centre's_neighbours": [{"atoms": "Si2–Cl5", "group": "Cl, which leaves", "length_ang": 2.338, "bond_order": 0.54, "charge": -0.54, "hydrogen_bonds_accepted": 1}, {"atoms": "Si2–O1", "group": "OH", "length_ang": 1.642, "bond_order": 0.74, "charge": -0.88, "hydrogen_bonds_accepted": 1, "angle_from_the_leaving_atom": 91}, {"atoms": "Si2–Cl3", "group": "Cl", "length_ang": 2.215, "bond_order": 0.66, "charge": -0.5, "hydrogen_bonds_accepted": 0, "angle_from_the_leaving_atom": 176}, {"atoms": "Si2–Cl4", "group": "Cl", "length_ang": 2.099, "bond_order": 0.81, "charge": -0.38, "hydrogen_bonds_accepted": 0, "angle_from_the_leaving_atom": 90}, {"atoms": "Si2–F6", "group": "F", "length_ang": 1.622, "bond_order": 0.59, "charge": -0.58, "hydrogen_bonds_accepted": 0, "angle_from_the_leaving_atom": 86}]}, {"point": "saddle 2", "what": "Between the two ends of its descents, Si2–Cl5 breaks.", "unstable_mode_per_cm": "108i", "that_mode_mostly_changes": ["Si2–Cl5"], "free_energy_at_25_C_kJ_per_mol": {"ωB97M-V": -5.4, "PBE0-D3(BJ)": -3.5, "r²SCAN-D4": -8.2, "LC-ωPBE-D3(BJ)": 6.2, "CCSD(T)": -1.4, "ωB97M-V in C-PCM": -20.4}, "energy_without_thermal_terms_by_ωB97M-V_kJ_per_mol": -81.5, "centre": "Si2", "centre's_charge": 1.55, "centre's_neighbours": [{"atoms": "Si2–Cl5", "group": "Cl, which leaves", "length_ang": 2.645, "bond_order": 0.32, "charge": -0.66, "hydrogen_bonds_accepted": 1}, {"atoms": "Si2–O1", "group": "OH", "length_ang": 1.641, "bond_order": 0.74, "charge": -0.87, "hydrogen_bonds_accepted": 1, "angle_from_the_leaving_atom": 81}, {"atoms": "Si2–Cl3", "group": "Cl", "length_ang": 2.072, "bond_order": 0.85, "charge": -0.35, "hydrogen_bonds_accepted": 0, "angle_from_the_leaving_atom": 86}, {"atoms": "Si2–Cl4", "group": "Cl", "length_ang": 2.072, "bond_order": 0.85, "charge": -0.35, "hydrogen_bonds_accepted": 0, "angle_from_the_leaving_atom": 86}, {"atoms": "Si2–F6", "group": "F", "length_ang": 1.64, "bond_order": 0.55, "charge": -0.61, "hydrogen_bonds_accepted": 0, "angle_from_the_leaving_atom": 176}]}, {"point": "the products' complex", "molecules": "SiHOCl₂F₂⁻ + Cl⁻ + H₃O⁺ + 2 H₂O", "free_energy_at_25_C_kJ_per_mol": {"ωB97M-V": -66.7, "PBE0-D3(BJ)": -63.3, "r²SCAN-D4": -78.0, "LC-ωPBE-D3(BJ)": -50.3, "CCSD(T)": -62.0, "ωB97M-V in C-PCM": -78.8}, "energy_without_thermal_terms_by_ωB97M-V_kJ_per_mol": -150.2, "centre": "Si2", "centre's_charge": 1.7, "centre's_neighbours": [{"atoms": "Si2–Cl5", "group": "Cl, which leaves", "length_ang": 5.427, "bond_order": 0, "charge": -0.78, "hydrogen_bonds_accepted": 2}, {"atoms": "Si2–O1", "group": "OH", "length_ang": 1.652, "bond_order": 0.71, "charge": -0.87, "hydrogen_bonds_accepted": 1}, {"atoms": "Si2–Cl3", "group": "Cl", "length_ang": 2.278, "bond_order": 0.6, "charge": -0.54, "hydrogen_bonds_accepted": 0}, {"atoms": "Si2–Cl4", "group": "Cl", "length_ang": 2.112, "bond_order": 0.8, "charge": -0.4, "hydrogen_bonds_accepted": 0}, {"atoms": "Si2–F6", "group": "F", "length_ang": 1.695, "bond_order": 0.5, "charge": -0.62, "hydrogen_bonds_accepted": 1}, {"atoms": "Si2–F7", "group": "F", "length_ang": 1.628, "bond_order": 0.6, "charge": -0.59, "hydrogen_bonds_accepted": 0}]}], "barrier": {"at_25_C_kJ_per_mol": {"ωB97M-V": 40.2, "PBE0-D3(BJ)": 43.3, "r²SCAN-D4": 34.0, "LC-ωPBE-D3(BJ)": 50.5, "CCSD(T)": 48.9, "ωB97M-V in C-PCM": 32.0}, "range_over_the_methods_kJ_per_mol": 18.5, "that_range_as_percent_of_ωB97M-V's_barrier": 46, "by_ωB97M-V_it_runs": "from the separate reactants to saddle 1", "its_parts_by_ωB97M-V_kJ_per_mol": {"energy_in_a_vacuum": -91.0, "the_continuum": 56.5, "zero_point_energy": 11.6, "thermal_enthalpy": -5.8, "minus_T_times_entropy": 68.9}, "the_same_rise_by_the_structures'_B3LYP-D4_kJ_per_mol": 47.7}, "rates": [{"celsius": 25, "barrier_by_ωB97M-V_kJ_per_mol": 40.2, "log10_of_the_rate_per_second_with_1_mol_per_L_of_etchant": {"ωB97M-V": 5.7, "PBE0-D3(BJ)": 5.2, "r²SCAN-D4": 6.8, "LC-ωPBE-D3(BJ)": 3.9, "CCSD(T)": 4.2, "ωB97M-V in C-PCM": 7.2}, "log10_of_the_dilute_rate_constant_from_the_separate_reactants_by_ωB97M-V_L_per_mol_s": 5.7}, {"celsius": 80, "barrier_by_ωB97M-V_kJ_per_mol": 52.5, "log10_of_the_rate_per_second_with_1_mol_per_L_of_etchant": {"ωB97M-V": 5.1, "PBE0-D3(BJ)": 4.7, "r²SCAN-D4": 6.0, "LC-ωPBE-D3(BJ)": 3.6, "CCSD(T)": 3.8, "ωB97M-V in C-PCM": 6.3}}], "ways_into_side_wells": [{"from": "the reactants' complex", "to": "an adduct", "point": "saddle 3", "what": "Between the two ends of its descents, Si2–O10 forms.", "unstable_mode_per_cm": "119i", "that_mode_mostly_changes": ["Si2–O10"], "free_energy_at_25_C_kJ_per_mol": {"ωB97M-V": 47.5, "PBE0-D3(BJ)": 50.0, "r²SCAN-D4": 41.7, "LC-ωPBE-D3(BJ)": 56.2, "CCSD(T)": 56.3, "ωB97M-V in C-PCM": 38.4}, "energy_without_thermal_terms_by_ωB97M-V_kJ_per_mol": -27.9, "centre": "Si2", "centre's_charge": 1.4, "centre's_neighbours": [{"atoms": "Si2–Cl5", "group": "Cl, which leaves", "length_ang": 2.074, "bond_order": 0.84, "charge": -0.35, "hydrogen_bonds_accepted": 0}, {"atoms": "Si2–O1", "group": "OH", "length_ang": 1.603, "bond_order": 0.83, "charge": -0.91, "hydrogen_bonds_accepted": 0, "angle_from_the_leaving_atom": 119}, {"atoms": "Si2–Cl3", "group": "Cl", "length_ang": 2.125, "bond_order": 0.76, "charge": -0.42, "hydrogen_bonds_accepted": 0, "angle_from_the_leaving_atom": 99}, {"atoms": "Si2–Cl4", "group": "Cl", "length_ang": 2.074, "bond_order": 0.84, "charge": -0.35, "hydrogen_bonds_accepted": 0, "angle_from_the_leaving_atom": 115}, {"atoms": "Si2–O10", "group": "OH₂", "length_ang": 2.405, "bond_order": 0.18, "charge": -0.77, "hydrogen_bonds_accepted": 0, "angle_from_the_leaving_atom": 79}]}, {"from": "an adduct", "to": "an adduct", "point": "saddle 4", "what": "Between the two ends of its descents, Si2–F7 forms and H12 moves from F7 to F6.", "unstable_mode_per_cm": "115i", "that_mode_mostly_changes": ["Si2–F7"], "free_energy_at_25_C_kJ_per_mol": {"ωB97M-V": 58.6, "PBE0-D3(BJ)": 63.6, "r²SCAN-D4": 51.6, "LC-ωPBE-D3(BJ)": 66.8, "CCSD(T)": 73.1, "ωB97M-V in C-PCM": 47.1}, "energy_without_thermal_terms_by_ωB97M-V_kJ_per_mol": -14.4, "centre": "Si2", "centre's_charge": 1.44, "centre's_neighbours": [{"atoms": "Si2–Cl5", "group": "Cl, which leaves", "length_ang": 2.146, "bond_order": 0.73, "charge": -0.44, "hydrogen_bonds_accepted": 0}, {"atoms": "Si2–O1", "group": "OH", "length_ang": 1.673, "bond_order": 0.69, "charge": -0.91, "hydrogen_bonds_accepted": 0, "angle_from_the_leaving_atom": 103}, {"atoms": "Si2–Cl3", "group": "Cl", "length_ang": 2.179, "bond_order": 0.72, "charge": -0.43, "hydrogen_bonds_accepted": 0, "angle_from_the_leaving_atom": 98}, {"atoms": "Si2–Cl4", "group": "Cl", "length_ang": 2.236, "bond_order": 0.65, "charge": -0.48, "hydrogen_bonds_accepted": 0, "angle_from_the_leaving_atom": 97}, {"atoms": "Si2–F7", "group": "FH", "length_ang": 2.503, "bond_order": 0.12, "charge": -0.59, "hydrogen_bonds_accepted": 0, "angle_from_the_leaving_atom": 177}, {"atoms": "Si2–O9", "group": "OH₂", "length_ang": 1.779, "bond_order": 0.5, "charge": -0.72, "hydrogen_bonds_accepted": 0, "angle_from_the_leaving_atom": 96}], "other_changing_bonds": [{"atoms": "F6–H12", "length_ang": 1.199, "bond_order": 0.36}, {"atoms": "F7–H12", "length_ang": 1.093, "bond_order": 0.46}]}, {"from": "an adduct", "to": "an adduct", "point": "saddle 5", "what": "Between the two ends of its descents, Si2–F7 breaks, H12 moves from F6 to F7 and H16 moves from O9 to O10.", "unstable_mode_per_cm": "162i", "that_mode_mostly_changes": ["Si2–F7", "F6–H12"], "free_energy_at_25_C_kJ_per_mol": {"ωB97M-V": 56.0, "PBE0-D3(BJ)": 60.5, "r²SCAN-D4": 47.6, "LC-ωPBE-D3(BJ)": 66.5, "CCSD(T)": 71.9, "ωB97M-V in C-PCM": 43.9}, "energy_without_thermal_terms_by_ωB97M-V_kJ_per_mol": -18.3, "centre": "Si2", "centre's_charge": 1.45, "centre's_neighbours": [{"atoms": "Si2–Cl5", "group": "Cl, which leaves", "length_ang": 2.181, "bond_order": 0.69, "charge": -0.47, "hydrogen_bonds_accepted": 0}, {"atoms": "Si2–O1", "group": "OH", "length_ang": 1.685, "bond_order": 0.67, "charge": -0.92, "hydrogen_bonds_accepted": 0, "angle_from_the_leaving_atom": 100}, {"atoms": "Si2–Cl3", "group": "Cl", "length_ang": 2.244, "bond_order": 0.65, "charge": -0.49, "hydrogen_bonds_accepted": 0, "angle_from_the_leaving_atom": 95}, {"atoms": "Si2–Cl4", "group": "Cl", "length_ang": 2.258, "bond_order": 0.63, "charge": -0.5, "hydrogen_bonds_accepted": 0, "angle_from_the_leaving_atom": 95}, {"atoms": "Si2–F7", "group": "FH", "length_ang": 2.305, "bond_order": 0.17, "charge": -0.56, "hydrogen_bonds_accepted": 0, "angle_from_the_leaving_atom": 175}, {"atoms": "Si2–O9", "group": "OH", "length_ang": 1.721, "bond_order": 0.6, "charge": -0.84, "hydrogen_bonds_accepted": 1, "angle_from_the_leaving_atom": 98}], "other_changing_bonds": [{"atoms": "F6–H12", "length_ang": 1.208, "bond_order": 0.35}, {"atoms": "F7–H12", "length_ang": 1.089, "bond_order": 0.46}, {"atoms": "O9–H16", "length_ang": 1.499, "bond_order": 0.2}, {"atoms": "O10–H16", "length_ang": 1.037, "bond_order": 0.63}], "other_imaginary_modes_counted_as_real_per_cm": ["22i"]}], "net_reaction": {"about": "That bond's reaction with the neutral reagent, between separate molecules in the continuum with no explicit water, each at 1 mol/L but for water, which is pure. Against eight measured equilibria, ωB97M-V's net reactions are 28 kJ/mol (109%) too favourable for the four in which HF replaces a borate's OH, and 6 (47%) off on average for the rest. Against the NBS tables (Wagman et al., J. Phys. Chem. Ref. Data 11, Suppl. 2, 1982), ωB97M-V in SMD hydrates a lone HF 14 kJ/mol (43%) too weakly, and a water 4 kJ/mol (16%) too strongly, which by itself makes the side with HF too high.", "smiles": "F + O[Si](Cl)(Cl)Cl >> Cl + O[Si](F)(Cl)Cl", "free_energy_at_25_C_kJ_per_mol": {"ωB97M-V": -43.6, "PBE0-D3(BJ)": -36.7, "r²SCAN-D4": -46.9, "LC-ωPBE-D3(BJ)": -40.3, "CCSD(T)": -43.5, "ωB97M-V in C-PCM": -47.2}, "energy_without_thermal_terms_by_ωB97M-V_kJ_per_mol": -39.4}, "other_saddles_or_held_points": {"about": "These are the structures' own B3LYP-D4 energies, with no thermal terms, above the reactants' complex. None is on the paths above.", "list": [{"between": ["the products' complex", "an adduct"], "is_a_saddle": true, "energy_kJ_per_mol": -3.4, "changing_bonds_ang": ["Si–Cl 2.76"]}, {"between": ["an adduct", "an adduct"], "is_a_saddle": true, "energy_kJ_per_mol": 41.2, "changing_bonds_ang": ["Si–F 2.32", "F–H 1.21", "F–H 1.09"]}]}, "starts_in_the_search": 8835, "series": ["Si–Cl, with OH or Cl on the centre, in which what changes is the number of Cl groups on the centre", "SiCl₂(OH)–Cl with each etchant"], "structures_ang": {"the separate cluster": ["O 0.202 0.997 -0.883", "Si 0.105 -0.206 0.188", "Cl -0.834 -1.850 -0.591", "Cl -0.903 0.353 1.880", "Cl 2.024 -0.693 0.677", "H -0.593 1.399 -1.270"], "the reactants' complex": ["O -0.670 -1.517 -0.409", "Si -2.076 -1.269 -1.039", "Cl -3.185 -3.008 -1.306", "Cl -3.284 -0.021 0.107", "Cl -1.990 -0.380 -2.918", "F 1.019 1.915 -1.260", "F 2.556 -0.688 1.362", "O 1.576 -0.402 -1.202", "O -0.208 2.180 1.170", "O 0.237 -0.417 1.818", "H 0.712 -0.868 -0.977", "H 1.525 -0.566 1.608", "H 1.275 0.890 -1.249", "H 2.122 -0.526 -0.395", "H 0.228 2.185 0.289", "H 0.297 2.813 1.703", "H 0.051 0.549 1.668", "H -0.185 -0.872 1.030"], "saddle 1": ["O -0.557 0.896 -1.734", "Si -1.563 -0.324 -2.001", "Cl -2.053 0.097 -4.025", "Cl -3.460 -0.276 -1.170", "Cl -0.816 -2.241 -2.244", "F -1.555 0.575 1.980", "F -1.021 -0.849 0.216", "O 1.446 -1.737 0.638", "O 0.336 1.992 0.466", "O 2.682 0.672 0.959", "H 0.512 -1.455 0.476", "H -1.352 -0.071 1.201", "H -0.272 1.703 1.173", "H 1.409 -2.286 1.435", "H 1.204 1.569 0.688", "H -0.229 1.214 -0.833", "H 2.989 0.762 1.874", "H 2.300 -0.241 0.902"], "intermediate 1": ["O 0.584 0.307 -1.473", "Si 0.947 -1.287 -1.622", "Cl -0.218 -1.403 -3.502", "Cl -0.239 -2.736 -0.672", "Cl 2.309 -1.177 0.276", "F 2.267 -1.820 -2.400", "F 1.089 2.149 0.477", "O -2.121 0.831 -0.829", "O -0.048 -0.970 2.505", "O -0.917 1.411 1.543", "H -1.246 0.684 -1.248", "H 0.959 0.823 -0.724", "H -1.485 1.198 0.757", "H -2.488 1.609 -1.278", "H 0.366 -0.880 3.377", "H 0.698 -1.128 1.889", "H 0.214 1.855 0.980", "H -0.672 0.534 1.945"], "saddle 2": ["O 0.445 -1.602 0.497", "Si -0.909 -2.241 -0.175", "Cl -1.799 -3.927 0.637", "Cl -2.125 -1.104 -1.408", "Cl -2.033 -0.921 1.822", "F -0.110 -3.016 -1.379", "F 0.818 2.412 2.604", "O 0.240 1.860 -1.456", "O -0.926 1.918 0.984", "O 2.165 -0.060 -1.112", "H 1.648 -0.682 -0.557", "H 0.277 -1.074 1.297", "H 0.678 2.709 -1.622", "H -0.521 1.870 0.076", "H -1.304 1.029 1.173", "H 0.098 2.194 1.929", "H 2.387 -0.562 -1.912", "H 0.973 1.197 -1.397"], "the products' complex": ["O 0.092 -0.711 0.817", "Si 1.689 -0.375 1.077", "Cl 2.260 -2.542 0.666", "Cl 2.924 0.283 -0.505", "Cl -2.397 -0.574 -2.489", "F 1.307 1.232 1.453", "F 2.356 -0.548 2.553", "O -1.640 0.947 -0.074", "O -0.015 2.911 -0.341", "O -0.973 -2.672 -0.607", "H -1.094 1.795 -0.267", "H -0.308 3.753 0.041", "H -0.184 -1.555 0.355", "H -0.967 0.301 0.356", "H 0.615 2.535 0.306", "H -1.421 -2.098 -1.274", "H -0.326 -3.188 -1.113", "H -1.918 0.506 -0.953"], "saddle 3": ["O 1.713 -1.064 0.512", "Si 0.747 -2.074 1.297", "Cl 2.235 -3.275 2.225", "Cl -0.244 -3.560 0.244", "Cl -0.244 -1.416 2.997", "F -0.808 1.894 -1.903", "F -1.344 -0.295 -2.410", "O -1.404 1.918 0.718", "O 1.536 1.116 -0.914", "O -1.032 -0.795 0.304", "H 0.689 1.464 -1.288", "H -1.119 0.718 -2.214", "H -0.673 2.360 1.177", "H -1.216 2.049 -0.242", "H 1.895 1.841 -0.379", "H 1.460 -0.251 -0.021", "H -1.081 -0.779 -0.674", "H -1.110 0.151 0.573"], "saddle 4": ["O 1.826 0.869 0.168", "Si 1.029 0.328 -1.200", "Cl -0.562 0.092 -2.671", "Cl 1.847 2.034 -2.392", "Cl 2.353 -1.182 -1.955", "F -0.782 2.197 1.918", "F -0.625 2.009 -0.362", "O -0.224 -0.291 2.345", "O 0.113 -0.746 -0.117", "O -1.692 -2.497 -0.773", "H 2.360 1.661 0.020", "H -0.688 2.111 0.725", "H -0.427 0.687 2.312", "H -0.604 -1.388 -0.425", "H -2.175 -2.780 0.020", "H 0.032 -0.570 0.905", "H 0.595 -0.373 2.857", "H -2.375 -2.162 -1.376"], "saddle 5": ["O 0.630 1.302 1.688", "Si 1.318 -0.235 1.650", "Cl 2.374 -2.124 1.057", "Cl 3.329 0.631 2.202", "Cl 0.847 -0.911 3.669", "F 0.555 1.771 -1.629", "F 1.970 0.380 -0.474", "O -2.712 -0.721 -2.465", "O -0.099 -0.816 0.865", "O -1.454 0.675 -0.671", "H 1.233 1.982 2.019", "H 1.314 1.059 -1.015", "H -3.503 -1.155 -2.104", "H -0.036 -1.731 0.555", "H -1.937 0.111 -1.365", "H -0.956 0.037 -0.021", "H -2.173 -1.446 -2.822", "H -0.700 1.190 -1.139"]}, "run_times": ["search by a learned potential (OrbMol-v2) plus a model of solvation, 3 runs (12 to 18 atoms): 138 to 1,129 s each on 16 vCPUs (AMD EPYC).", "convergence of saddles, with the descents to their ends, by B3LYP-D4 in C-PCM water, in PySCF, 7 runs (18 atoms): 300 to 844 s each on 8 vCPUs (AMD EPYC, Intel Xeon).", "relaxation of the lowest candidates by B3LYP-D4 in C-PCM water, in PySCF, 4 runs (18 atoms): 119 to 405 s each on 8 vCPUs (AMD EPYC, Intel Xeon).", "vibrations by B3LYP-D4 in C-PCM water, in PySCF, 8 runs (18 atoms): 251 to 484 s each on 16 vCPUs (AMD EPYC, Intel Xeon).", "def2-TZVPD single points in PySCF, in four functionals in SMD water, and in ωB97M-V also in C-PCM and a vacuum, 15 runs (2 to 18 atoms): 9 to 633 s each on 4 vCPUs (AMD EPYC, Intel Xeon).", "search by a learned potential (OrbMol-v2) plus a model of solvation, 4 runs (2 to 6 atoms): 9 to 148 s each on 4 vCPUs (AMD EPYC, Intel Xeon).", "relaxation of the lowest candidates by B3LYP-D4 in C-PCM water, in PySCF, 8 runs (2 to 12 atoms): 12 to 130 s each on 4 vCPUs (AMD EPYC, Intel Xeon).", "vibrations by B3LYP-D4 in C-PCM water, in PySCF, 7 runs (2 to 12 atoms): 7 to 189 s each on 4 vCPUs (AMD EPYC, Intel Xeon)."]}